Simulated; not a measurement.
{"formula": "Sc2Sb", "space_group": "I4/mmm", "property": "Bader charges", "method": {"name": "r²SCAN, with Bader's analysis of the density", "program": "our DFT code", "known_error": "In our tests on over 100 crystals, our DFT code's and VASP's mean charges of an element differed by 0.01 e in the median, and by about 0.3 e at most, in perchlorates, where our DFT code's match a calculation with all the electrons."}, "notes": ["Sites are numbered by element in the order of the structure's list, and are given only where an element's atoms differ by 0.05 e or more.", "A Bader charge is not an oxidation state: in a salt it's usually smaller, and in an alloy it also counts how the atoms share the space.", "Our own script averages the atoms' charges, and gives any maximum of the density on a bond between two like atoms of a non-metal or metalloid to those atoms.", "Electrons between the atoms, as in an electride, count as an atom's unless the density has a maximum there.", "The values leave out spin–orbit coupling.", "The remaining notes are on the crystal's structure and ground state.", "r²SCAN can give a metal moments that are too large, or that the real one lacks, and can choose the wrong order."], "caution": "The crystal's structure or ground state is in some doubt; see the notes after the results.", "values": {"mean_charges_e": {"Sc": 1.1, "Sb": -2.2}, "charges_of_unlike_sites_e": {"Sc1": 0.89, "Sc2": 1.31}, "mean_basin_volumes_Å3": {"Sc": 15.2, "Sb": 40.0}}, "structure": {"cell": {"a": 4.232, "c": 15.702}, "sites": [["Sc", "4c", 0, 0.5, 0], ["Sc", "4e", 0, 0, 0.1744], ["Sb", "4e", 0, 0, 0.3615]], "relaxed_in": "r²SCAN", "starting_structure": "a calculated one from the Alexandria database"}, "ground_state": {"method": "r²SCAN", "program": "our DFT code", "energy_above_hull_meV_per_atom": 33, "magnetic_order": "ferromagnetic"}, "notes_on_the_results": {"notes": ["The remaining notes are on the crystal's structure and ground state.", "The crystal lies 33 meV per atom above another structure of this formula, a measured one (COD 8100587) in space group P4/nmm."]}, "run_times": {"this_property": ["Our DFT code, r²SCAN single point with Bader charges (6 atoms, 784 k-points, spin-polarised): 40 s on 4 vCPUs (AMD EPYC)."]}}